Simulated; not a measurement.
{"formula": "Sr2RhIr3Ga4", "space_group": "P-4m2", "property": "optical response and colour of a metal", "method": {"name": "r²SCAN", "program": "dft", "known_error": "In our tests on 21 metals, its reflectance near 633 nm missed the measured one by 4 percentage points in the median, but by 19 to 28 in copper, TiN and AuAl₂, and in an earlier test by 38 in VN."}, "notes": ["The spectrum is that of independent particles, without local fields or spin–orbit coupling. The free electrons' damping isn't calculated, but taken as 0.1 eV. The transitions between bands are smeared by 0.1 eV, and their lifetimes, which would smooth peaks and dips, are left out.", "A reflectance is a flat surface's at normal incidence, and the colour is that of its mirror reflection in daylight. They and ε are means over polarisations. The film is free-standing and has that mean ε, and the sunlight is AM1.5G. The sphere is far smaller than the wavelength, and a value for a range is a mean over photon energy.", "The lowest plasmon is taken as the first energy at which ε₁ rises through zero with an ε₂ under 2, or under 5 if that zero is sharp. The strongest peak of energy loss can lie far higher. Over 8 eV ε₁ often grazes zero, so the plasmon can be many eV wide, and another zero could have counted. Its energy hasn't been tested against measurement."], "values": {"unscreened_plasma_energy_of_free_electrons_eV": 3.64, "least_unscreened_plasma_energy_over_polarisations_eV": 2.39, "polarisation_of_plasmon_and_onset": "across c", "lowest_plasmon_eV": 13.33, "interband_onset_eV": null, "reflectance_percent": {"450 nm": 57, "550 nm": 59, "633 nm": 60, "650 nm": 60}, "permittivity_at_633_nm": {"ε1": -4.3, "ε2": 24}, "interband_ε2": {"0.5 eV": 63, "0.75 eV": 37, "1 eV": 29, "1.25 eV": 25, "1.5 eV": 28, "2 eV": 23, "3 eV": 11, "5 eV": 5.0}, "plasmonic_quality_−ε1/ε2_at_633_nm": 0.18, "colour_CIELAB": {"L*": 81, "a*": -1, "b*": 2, "C*": 2}, "sunlight_absorbed_by_an_opaque_piece_percent": 40, "daylight_through_a_10_nm_film_percent": 22, "width_of_hyperbolic_range_eV": 0.0, "absorption_of_a_small_sphere_in_water_um2_per_um3": {"400 to 700 nm": 17, "700 to 1350 nm": 5.0}, "mean_interband_ε2_from_800_to_2500_nm": 33}, "structure": {"cell": {"a": 4.34, "c": 10.095}, "sites": [["Sr", "2g", 0, 0.5, 0.2414], ["Rh", "1a", 0, 0, 0], ["Ir", "1b", 0.5, 0.5, 0], ["Ir", "2g", 0, 0.5, 0.6263], ["Ga", "1c", 0.5, 0.5, 0.5], ["Ga", "1d", 0, 0, 0.5], ["Ga", "2g", 0, 0.5, 0.8783]], "relaxed_in": "r²SCAN", "starting_structure": "a calculated one from the Alexandria database"}, "ground_state": {"method": "r²SCAN", "program": "dft", "energy_above_hull_meV_per_atom": 35, "magnetic_order": "none"}, "notes_on_the_results": {"notes": ["The free electrons' plasma energy is 3.64 eV (4.1 across c and 2.4 along c). The plasmon is given for light polarised across c, where the crystal conducts best. That polarisation's ε₁ first rises through zero at 1.19 eV, but with an ε₂ of 22 that is too damped to count as a plasmon. The lowest zero that is sharp, or has little loss, is the plasmon at 13.33 eV. By axis, the lowest plasmons are: none under 8 eV (a zero at 1.19 eV is too damped) across c and 6.32 eV (a zero at 0.26 eV is too damped) along c.", "For light polarised across c, the ε₂ of the transitions between bands is already over 1 at 0.3 eV, the lowest energy that is looked at, so no onset is given. A clear window, in which it stays under 1 just above the plasmon, is looked for only where the plasmon lies under 5 eV.", "The absorption of a small sphere of it in water has no strong, clear peak between 0.5 and 5 eV, but rises to 82 μm² per μm³ by 5 eV. The sphere's plasmon needs ε₁ near −3.5 and a small ε₂.", "From 0.3 eV, the lowest energy that is looked at, to 1.18 eV, ε₁ is negative for one polarisation and positive for another, and that is the widest of several such stretches. But to count as hyperbolic it has to be larger in size than ε₂ in both, and no such range is 0.05 eV wide. Within that stretch it comes nearest at 0.80 eV, where ε is −22 + 33i across c and 13 + 44i along c."]}, "run_times": {"this_property": ["r²SCAN single point with independent-particle optics (10 atoms, 294 k-points, 147-point k-mesh for the optics, 158 bands, k·p interpolation between the k-points): 2.5 min on 4 vCPUs (Intel Xeon)."]}}